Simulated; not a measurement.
{"property": "migration barrier of a dopant or an impurity", "host": "InP", "host_structure": "zinc-blende", "guest": "Cu", "defect": "interstitial Cu", "charge": 1, "unpaired_electrons": 0, "choice_of_charge": "A rough first look in r²SCAN tried the charges +2, +1 and 0, and set aside +2 and 0, for which it had no lowest form that held its carriers. This one was taken as the only one left. It needn't be the stable one at a given Fermi level.", "definition": "The highest point of the lowest path that was found on which the guest can travel without end in at least one direction, counted from the defect's lowest form (a form is a relaxed local minimum), at a fixed charge and spin. As for diffusion in equilibrium, the path needn't pass through that form, though a guest that starts there has to get out of it first. The guest may take a host atom's site while that atom stays beside it (within 3.3 Å for the lowest form, unless the path has a lower one, and about 4.7 Å on the way, or 0.3 Å more in the larger cell). It leaves out the energy to form the defect, and any trapping at others.", "method": "Plane-wave PAW DFT in our DFT code, on the host's r²SCAN lattice, with the supercell fixed and all atoms free. Forms were relaxed from many starts and joined by climbing-image elastic bands, in r²SCAN at 420 eV, in 64 sites with 2×2×2 k-points. The search then went on from its low forms and hops in 216 sites with one mean-value k-point. In all it took 44 relaxations and 30 bands in r²SCAN. r²SCAN's barrier is from single points on the deciding structures, at 520 eV with 2×2×2 k-points. HSE06's adds to each of those the change from r²SCAN to HSE06 in the 64-site cell, where both relaxed the forms and the bands. HSE06 had no search of its own. The barrier has no spin polarisation. Single points at 420 eV, with the searches' k-points, then tested the lowest form and the highest saddle against r²SCAN's triplet and, if that lay under 2.5 eV above, against a start with opposite spins. Warnings about magnetism can come from those. A charged cell has a uniform background, and no correction, which would nearly cancel in a barrier. There is no zero-point, thermal, spin–orbit or added dispersion term.", "known_errors": "Against measured barriers of interstitials, r²SCAN missed 13 in covalent semiconductors, mostly silicon, by 0.11 eV on average (at worst 0.75 too low); 5 of H, Li and He in TiO₂, SnO₂ and In₂O₃ by 0.42 eV on average (at worst 1.15 too low); and 10 loosely measured ones, most in nitrides, by 0.43 eV on average (at worst 1.15 too low). HSE06 did about as well. None was of a halogen or in HfO₂, ZrO₂ or Al₂O₃, and a measured barrier can include trapping or be along a harder direction. The search can miss a lower form or path. A second one, with other random starts and twice the effort, moved 3 of 97 barriers by over 0.1 eV. VASP, on the same structures, came within 0.02 eV of 18 r²SCAN barriers of closed-shell defects in hosts with a gap, on average, and 0.11 at worst.", "migration_barrier_eV": {"r2SCAN": 0.75, "HSE06": 0.74}, "r2SCAN_barrier_is_for_travel": "in all three dimensions", "directions": {"about": "These are r²SCAN's as relaxed, and those by extent count from form A. Directions and planes are in the conventional cell, and stand for their equivalents, which together may span more dimensions than one path does. All but the lowest had a lighter search, and so are upper bounds.", "r2SCAN_barriers_by_extent_of_travel_eV": {"in all three dimensions": 0.75}}, "path": {"about": "Structures and energies here are r²SCAN's as relaxed, before the final single points, and energies count from form A. A letter stands for all of a form's copies by symmetry, and a hop may be taken either way. Up to five of the lowest forms are listed, with those on the path. Other atoms than those named may lie well off their sites.", "forms": {"A": {"r2SCAN_energy_eV": 0.0, "is": "Cu between the sites. Nearest to the guest are 3 P at 2.38 Å and 3 In at 2.76 Å."}, "B": {"r2SCAN_energy_eV": 0.01, "is": "Cu between the sites. Nearest to the guest are 4 P at 2.49 to 2.54 Å and 6 In at 3.01 to 3.06 Å."}}, "hops": [{"hop": 1, "between": ["A", "A"], "largest_moves": "Cu by 4.2 Å", "r2SCAN_energies_along_it_eV": [0.0, 0.01, 0.01, 0.16, 0.48, 0.75, 0.47, 0.15, 0.0, 0.01, 0.0], "is_the_highest": true}], "a_sequence_of_hops_that_repeats": [1], "at_the_highest_saddle": "Nearest to the guest are 1 P at 2.44 Å, 1 In at 2.49 Å, 2 P at 2.67 Å and 3 In at 2.74 to 2.90 Å."}, "r2SCAN_as_relaxed_by_sites_in_the_supercell_eV": {"64": 0.74, "216": 0.75, "64, for the larger cell's form and saddle": 0.74}, "structures": {"about": "The cells are the host's r²SCAN ones. The atoms are those within 4.5 Å of the guest, in Å from it, as r²SCAN relaxed them. The saddle needn't lie beside the lowest form.", "space_group": "F-43m (216)", "conventional_cell_ang": [[5.907, 0.0, 0.0], [0.0, 5.907, 0.0], [0.0, 0.0, 5.907]], "supercell_ang": [[0.0, -17.722, 0.0], [-17.722, 0.0, 0.0], [0.0, 0.0, -17.722]], "lowest_form": ["Cu 0.00 0.00 0.00", "P 1.06 1.07 1.85", "P 1.06 -1.85 -1.07", "P -1.85 1.07 -1.07", "In 2.70 -0.40 0.40", "In -0.40 2.70 0.40", "In -0.40 -0.40 -2.70", "P -1.87 -1.87 1.87", "In -0.41 -0.40 3.38", "In -0.41 -3.38 0.40", "In -3.38 -0.40 0.40", "P 4.07 1.10 -1.10", "P 1.10 4.07 -1.10", "P 1.10 1.10 -4.07", "In 2.56 2.56 -2.57"], "highest_saddle": ["Cu 0.00 0.00 0.00", "P -0.18 -0.19 -2.43", "In 1.52 1.51 -1.26", "P -0.18 2.63 0.39", "P 2.64 -0.19 0.39", "In -1.79 -1.79 -1.05", "In -1.74 1.22 1.96", "In 1.23 -1.74 1.96", "P -3.19 -0.25 0.44", "P -0.24 -3.20 0.44", "P -0.23 -0.24 3.42", "In -1.70 1.25 -3.95", "In 1.25 -1.71 -3.95"]}, "warnings_in_any_run_including_those_set_aside": {"cutoff_below_recommended": "The cutoff of 420 eV is below the recommended 500 eV.", "lost_moment": "An atom or the cell lost its initial magnetic moment.", "neb_end_point": "The last end point has a residual force of 0.056 eV/Å, so the barrier from this end point is underestimated.", "no_starting_moments": "The calculation may have missed a lower-energy magnetic state."}, "run_times": ["a first look at one charge, with several r²SCAN relaxations side by side, in our DFT code (65 atoms): 623 s on 16 vCPUs (AMD EPYC).", "a stretch of the search, which is many r²SCAN relaxations and elastic bands, in our DFT code, 2 runs (65 atoms): 3,195 to 6,199 s each on 16 vCPUs (AMD EPYC).", "r²SCAN single point, in our DFT code, 2 runs (65 atoms): 60 s each on 16 vCPUs (AMD EPYC).", "a stretch of the search, which is many r²SCAN relaxations and elastic bands, in our DFT code (217 atoms): 1,793 s on 32 vCPUs (AMD EPYC).", "r²SCAN single point, at the higher cutoff and on the finer mesh, in our DFT code, 2 runs (217 atoms): 474 s each on 16 vCPUs (AMD EPYC).", "relaxations in r²SCAN and then in HSE06, in our DFT code (65 atoms): 295 s on 16 vCPUs (AMD EPYC).", "elastic bands in r²SCAN and then in HSE06, with their ends' relaxations, in our DFT code (65 atoms): 1,830 s on 16 vCPUs (AMD EPYC).", "HSE06 single point, in our DFT code (65 atoms): 209 s on 16 vCPUs (AMD EPYC).", "r²SCAN single points that test a closed shell against spin-polarised states, in our DFT code (217 atoms): 544 s on 32 vCPUs (AMD EPYC).", "r²SCAN and HSE06 single points that test a closed shell against spin-polarised states, in our DFT code, 2 runs (65 atoms): 1,189 to 1,436 s each on 16 vCPUs (AMD EPYC)."]}